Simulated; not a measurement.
{"formula": "TiTaMo", "space_group": "C2/m", "property": "orbital make-up of the electronic states", "method": {"name": "r²SCAN, with Löwdin's projections of the states", "program": "our DFT code", "known_error": "In our tests on 61 crystals, our DFT code and VASP agreed within 0.05 eV on a centre and 1 point on a share nine times in ten, but another choice of orbitals often changes a share by 10 to 60% of itself, and typically moves a centre by 0.1 eV, or by 0.3 for an early metal's d and 0.7 for a metal's p."}, "notes": ["Our DFT code projects the states on free atoms' orbitals, made orthogonal by Löwdin's method, and our own script averages over energy, so counts and shares are approximate.", "A shell's centre is the mean energy of the middle 80% of its filled states, over all its element's atoms, and its marks are the means around their 10% and 90% points. Its count includes its share of the bonds, so a formally empty shell has one too.", "Energies are from the Fermi level, and states are counted down to −17 eV. A shell may have gaps between its marks, so its centre is a mean and needn't be a level. Weight in a distant band can pull a mark far out, and the centre too.", "Densities of states are of both spins, and are converged to about 5%, except beside narrow peaks and in dips. Those at the Fermi level are averaged over about 0.1 eV, so beside a steep edge they take in its tail.", "The rest of the states lies in shells that aren't named, such as most elements' outer s, or in no orbital, as between the atoms. Most metals' empty p shells aren't projected on, so their neighbours' counts and shares take in part of that weight.", "These states are calculated without spin–orbit coupling, which would split Ta 5d."], "structure": {"cell": {"a": 9.747, "b": 4.486, "c": 5.582, "beta": 124.79}, "sites": [["Ti", "4i", 0.0193, 0, 0.2653], ["Ta", "4i", 0.3258, 0, 0.8976], ["Mo", "4i", 0.3398, 0, 0.4148]], "relaxed_in": "r²SCAN", "starting_structure": "a calculated one from the Open Quantum Materials Database"}, "values": {"filled_shells": {"Ti 3d": {"electrons_per_atom": 2.8, "centre_eV": -1.53, "lower_mark_eV": -3.4, "upper_mark_eV": -0.3}, "Ta 5d": {"electrons_per_atom": 4.0, "centre_eV": -1.93, "lower_mark_eV": -3.6, "upper_mark_eV": -0.5}, "Mo 4d": {"electrons_per_atom": 5.4, "centre_eV": -2.0, "lower_mark_eV": -3.6, "upper_mark_eV": -0.7}}, "states_at_the_fermi_level_per_eV_per_atom": 0.91, "mean_states_per_eV_per_atom_in_ranges_from_the_fermi_level": {"−1.5 to 0 eV": 1.23, "−0.3 to 0 eV": 0.98, "0 to 0.3 eV": 0.95, "0 to 1.5 eV": 0.68}, "shares_at_the_fermi_level_percent": {"Ti 3d": 43, "Ta 5d": 24, "Mo 4d": 16, "the rest": 16}, "states_at_the_fermi_level_per_eV_per_atom_of_its_element": {"Ti 3d": 1.17, "Ta 5d": 0.66, "Mo 4d": 0.45}}, "ground_state": {"method": "r²SCAN", "program": "our DFT code", "energy_above_hull_meV_per_atom": 7, "magnetic_order": "none"}, "notes_on_the_results": {"notes": ["Within 1.5 eV of the Fermi level the density of states, per eV and atom and averaged over about 0.1 eV, is highest (1.56) at −0.75 eV. It stays above half of that from −2.03 to +0.58 eV, which reaches beyond those 1.5 eV. Within 1.5 eV of the Fermi level it is lowest (0.43) at +1.05 eV."]}, "run_times": {"this_property": ["Our DFT code, r²SCAN single point with density of states (6 atoms, 10×10×10 k-mesh, 19×19×19 k-mesh for the density of states): 52 s on 16 vCPUs (AMD EPYC)."]}}